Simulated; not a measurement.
{"formula": "SrPb", "space_group": "Cmcm", "property": "surface energy and work function", "of": {"face": "(0 0 1)", "termination": "half a plane of SrPb, with SrPb at 2.33 Å beneath it as cut"}, "method": {"name": "r²SCAN on a slab", "program": "dft", "known_error": "In our r²SCAN tests, work functions were 0.2 eV too low on average and up to 0.7 (37 faces of 16 crystals), and five elements' mean surface energies within 21% of measurement; compounds' are untested."}, "notes": ["The surface stress is rough: in our test on one face of a metal, it went from 0.8 to 1.9 N/m with the mesh and the thickness.", "The cut leaves half of one plane on each side, and a face that ends in a whole plane can have very different values.", "The cut breaks 16.0 Sr–Pb (3.51 to 3.69 Å), 3.2 Pb–Pb (3.12 Å) and 3.2 Sr–Sr (4.00 Å) bonds per nm², for the two new faces together.", "The slab is bare and stoichiometric. A learned potential (PET-OMat) chose its cut and starting positions, from which r²SCAN relaxed it. A reconstruction may have been missed, and no other thickness was tried.", "The values leave out spin–orbit coupling."], "caution": "The crystal's structure or ground state is in some doubt; see the notes after the results.", "values": {"surface_energy_J_per_m2": 0.63, "work_function_eV": 3.25, "tensile_surface_stress_averaged_over_directions_N_per_m": 0.9, "outer_atoms_move_out_from_slab_middle_A": {"Pb": 0.04, "Sr": -0.1}}, "structure": {"cell": {"a": 5.112, "b": 12.251, "c": 4.667}, "sites": [["Sr", "4c", 0, 0.1326, 0.25], ["Pb", "4c", 0, 0.4157, 0.25]], "relaxed_in": "r²SCAN", "starting_structure": "a measured one from the Crystallography Open Database", "slab": {"atoms": 24, "thickness_A": 14.0, "surface_cell": {"a": 6.64, "b": 9.81, "gamma": 74.0}}}, "ground_state": {"method": "r²SCAN", "program": "dft", "energy_above_hull_meV_per_atom": 0, "magnetic_order": "none"}, "notes_on_the_results": {"notes": ["Another cut of this face gives 0.54 J/m².", "The remaining notes are on the crystal's structure and ground state.", "Only estimates put some other structures of this formula higher, so one may still be lower. They rest partly on a stored DFT result in the DFT code's r²SCAN+rVV10, shifted by a fit to the scale of the DFT code's r²SCAN, and partly on a structure that a learned potential relaxed, and DFT didn't."]}, "run_times": {"this_property": ["The learned potential PET-OMat, first guess at the structure, which DFT may not use (4 atoms): 6 s on 4 vCPUs (AMD EPYC).", "The learned potential PET-OMat, screening and relaxations of candidate slabs, 3 runs (at most 112 atoms): from 15 s (1 face) to 48 s (13 faces) on 16 vCPUs, summing to 1.8 min.", "r²SCAN relaxation in a fixed cell, 4 runs (cell with vacuum): from 12 s (12 atoms, 64 k-points, 4 steps) to 75 s (24 atoms, 24 k-points, 6 steps) on 16 vCPUs (Intel Xeon), summing to 2.1 min.", "r²SCAN single point, 5 runs: from 24 s (12 atoms, 132 k-points, cell with vacuum) to 2.1 min (24 atoms, 54 k-points, cell with vacuum) on 16 vCPUs (Intel Xeon), summing to 3.8 min.", "r²SCAN single point, 3 runs (4 atoms): from 32 s (1,452 k-points) to 69 s (1,512 k-points) on 4 vCPUs, summing to 2.5 min.", "Together these used 2.2 vCPU-hours.", "These runs were for 4 cuts of its faces together."]}}